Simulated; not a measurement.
{"pair": "C–Rh", "atomic_numbers": [6, 45], "series": ["Short-range repulsion between C and another atom", "Short-range repulsion between Rh and another atom"], "about": "The energy of two neutral atoms as they're pushed together, over that of the separate atoms in the same method. It sets how an ion scatters and slows in plasma etching, sputtering and implantation. Each value is that of the lowest electronic state found with the nuclei at rest. A real collision can be too fast to stay in that state, and can eject electrons, and in a solid the neighbours change the last few eV.", "method": "All-electron calculations in PySCF, spin-unrestricted, with scalar relativity (spin-free X2C), Gaussian nuclei, density fitting and no spin–orbit coupling. The basis is Dyall's uncontracted all-electron triple-zeta one, to which we added even-tempered diffuse functions, and d and f functions in its gaps. It has no counterpoise correction. Of the functionals, r²SCAN is the main one, and only ωB97M-V has a term for dispersion.", "search": "At each distance r²SCAN searched the spins and the numbers of filled σ, π, δ and φ orbitals, in the like double-zeta basis, with real orbitals and the symmetry C2v. It moved one electron at a time, tried the neighbouring distances' configurations and orbitals, and tried opposite spins on the two atoms. The other methods ranked up to twelve of its configurations within 2 eV of its lowest, in that basis. Its own lowest few and each of theirs were then run in the triple-zeta basis, where each method gives its lowest. They all start from r²SCAN's orbitals, so they can miss a state that it puts higher or lacks, as where Hartree–Fock would part the two spins further, or slide into another of the same symmetry. No solution's stability was tested, so one may be a saddle point, and too high. For each free atom, up to eight within 2 eV were run in every method. A d-block atom was also run from every high-spin filling of its s and d orbitals, and of their hybrids. Under about 100 eV, Hartree–Fock then made a like search of its own for the pair, and gives the lower of its two results. MP2 and CCSD(T) weren't run on that search's states.", "correlated_methods": "CCSD(T) is unrestricted MP2 in the triple-zeta basis, plus the difference between CCSD(T) and MP2 in the double-zeta one, without its highest empty orbitals. For the pair it's the lowest over the configurations that are lowest in r²SCAN, ωB97M-V or MP2. A run with an amplitude over 0.6 has broken down, and isn't counted, for the pair or for an atom. CCSD(T) also needs the same Hartree–Fock determinant in both bases. So under 100 eV it isn't given where a jump in the difference between their MP2 correlation energies suggests otherwise, as at about 0.2% of points. MP2 and CCSD(T) correlate the outer 33 of the 51 electrons, and are given only at distances where a gap still lies between those and the rest. In MP2 tests of four heavy pairs that freeze shallow shells, that raised the repulsion by up to 4% at 20 to 110 eV, and by up to 16% at a few eV.", "formulas": "ZBL, Kr–C and Molière aren't calculations of this pair. They're the general screened Coulomb formulas that simulators of sputtering and implantation use, with the last two on Firsov's screening length, as in SDTrimSP's manual (Mutzke et al., report IPP 2019-02).", "numerical_checks": "A sample of 89 pairs was searched again, about twice as widely. Atoms with open d shells are the hardest to search, and there is one such atom in 39 of those pairs, and two in 14. Of the sample's 1845 distances, the second search was over 0.05 eV lower at 5 (at worst by 0.08 eV, for Mg–La at 2.2 Å, or 4% of its energy of 2.11 eV), and the first at 4 (at worst by 0.12 eV, for Br–Zr at 2 Å, or 7.1% of its energy of -1.67 eV). At 24 test geometries of 12 pairs, a much finer grid, exact integrals on the same density, and dropping fewer nearly dependent functions each moved r²SCAN's repulsion by at most 0.004 eV, and at most 0.7%.", "lab_check": "This sort of pair hasn't been checked against measurements, which we have only for pairs of noble gases. Pairs of noble gases missed our check against 26 curves of 14 pairs, which were fitted to the scattering of fast beams between 1954 and 1974, and mostly come from one review (Leonas, Sov. Phys. Usp. 15, 266 (1973)). At the middles of those curves, from 0.4 to 78 eV, r²SCAN's closest approach is off by a mean 5.4% (the mark was 5%, the signed mean is +3.7% and the worst 13%), CCSD(T)'s by 5.4% and the ZBL formula's by 9.7%. In its changes between pairs, of a mean 0.61 Å, r²SCAN is off by 21% (the mark was a third), with the right sign in 219 of the 222 over 0.1 Å.", "doubts": ["Some of these results are doubtful; see the notes after them."], "free_atoms_in_r²SCAN": {"C": {"spin": 2, "highest_filled_level_eV": -6.57}, "Rh": {"spin": 3, "highest_filled_level_eV": -4.94, "spin_in_other_methods": {"LDA": 1, "MP2": 1}}}, "energies_eV": [{"distance_Å": 0.15, "r²SCAN": 8896.4, "LDA": 8888.7, "PBE0": 8894.8, "ωB97M-V": 8896.6, "Hartree–Fock": 8898.9, "MP2": 8895.3, "CCSD(T)": 8896.3, "ZBL": 9101.2, "Kr–C": 8974.6, "Molière": 8611.0}, {"distance_Å": 0.2, "r²SCAN": 5249.6, "LDA": 5240.6, "PBE0": 5249.2, "ωB97M-V": 5250.7, "Hartree–Fock": 5258.6, "MP2": 5251.0, "CCSD(T)": 5252.7, "ZBL": 5244.6, "Kr–C": 5191.5, "Molière": 5019.9}, {"distance_Å": 0.25, "r²SCAN": 3320.3, "LDA": 3312.6, "PBE0": 3319.8, "ωB97M-V": 3321.0, "Hartree–Fock": 3327.7, "MP2": 3321.2, "CCSD(T)": 3322.5, "ZBL": 3281.4, "Kr–C": 3275.5, "Molière": 3219.7}, {"distance_Å": 0.3, "r²SCAN": 2175.2, "LDA": 2168.9, "PBE0": 2174.7, "ωB97M-V": 2175.6, "Hartree–Fock": 2180.5, "MP2": 2174.6, "CCSD(T)": 2175.8, "ZBL": 2169.8, "Kr–C": 2186.0, "Molière": 2203.3}, {"distance_Å": 0.35, "r²SCAN": 1475.4, "LDA": 1469.9, "PBE0": 1475.0, "ωB97M-V": 1475.7, "Hartree–Fock": 1479.6, "MP2": 1474.4, "CCSD(T)": 1475.4, "ZBL": 1494.4, "Kr–C": 1517.7, "Molière": 1578.5}, {"distance_Å": 0.4, "r²SCAN": 1036.1, "LDA": 1031.0, "PBE0": 1035.8, "ωB97M-V": 1036.4, "Hartree–Fock": 1039.7, "MP2": 1035.1, "CCSD(T)": 1035.9, "ZBL": 1062.6, "Kr–C": 1085.5, "Molière": 1169.0}, {"distance_Å": 0.45, "r²SCAN": 750.8, "LDA": 746.0, "PBE0": 750.6, "ωB97M-V": 751.1, "Hartree–Fock": 754.1, "MP2": 749.9, "CCSD(T)": 750.7, "ZBL": 775.2, "Kr–C": 795.0, "Molière": 887.3}, {"distance_Å": 0.5, "r²SCAN": 557.5, "LDA": 553.0, "PBE0": 557.3, "ωB97M-V": 557.8, "Hartree–Fock": 560.7, "MP2": 556.8, "CCSD(T)": 557.5, "ZBL": 577.7, "Kr–C": 593.7, "Molière": 685.9}, {"distance_Å": 0.6, "r²SCAN": 316.9, "LDA": 312.9, "PBE0": 316.8, "ωB97M-V": 317.4, "Hartree–Fock": 320.7, "MP2": 316.4, "CCSD(T)": 317.2, "ZBL": 337.5, "Kr–C": 346.9, "Molière": 426.2}, {"distance_Å": 0.7, "r²SCAN": 175.9, "LDA": 172.6, "PBE0": 175.7, "ωB97M-V": 176.1, "Hartree–Fock": 179.2, "MP2": 175.2, "CCSD(T)": 176.1, "ZBL": 207.6, "Kr–C": 213.1, "Molière": 274.5}, {"distance_Å": 0.8, "r²SCAN": 94.79, "LDA": 92.04, "PBE0": 94.58, "ωB97M-V": 94.78, "Hartree–Fock": 97.63, "MP2": 94.0, "CCSD(T)": 94.93, "ZBL": 132.6, "Kr–C": 135.9, "Molière": 181.0}, {"distance_Å": 0.9, "r²SCAN": 49.76, "LDA": 47.32, "PBE0": 49.6, "ωB97M-V": 49.66, "Hartree–Fock": 52.59, "MP2": 48.93, "CCSD(T)": 49.89, "ZBL": 87.32, "Kr–C": 89.33, "Molière": 121.4}, {"distance_Å": 1.0, "r²SCAN": 24.65, "LDA": 22.36, "PBE0": 24.54, "ωB97M-V": 24.52, "Hartree–Fock": 27.72, "MP2": 23.77, "CCSD(T)": 24.79, "ZBL": 58.86, "Kr–C": 60.1, "Molière": 82.54}, {"distance_Å": 1.1, "r²SCAN": 10.45, "LDA": 8.216, "PBE0": 10.4, "ωB97M-V": 10.34, "Hartree–Fock": 13.92, "MP2": 9.452, "CCSD(T)": 10.59, "ZBL": 40.47, "Kr–C": 41.18, "Molière": 56.68}, {"distance_Å": 1.2, "r²SCAN": 2.334, "LDA": 0.114, "PBE0": 2.359, "ωB97M-V": 2.29, "Hartree–Fock": 6.305, "MP2": 1.157, "CCSD(T)": 2.468, "ZBL": 28.3, "Kr–C": 28.63, "Molière": 39.26}, {"distance_Å": 1.3, "r²SCAN": -2.248, "LDA": -4.467, "PBE0": -2.136, "ωB97M-V": -2.184, "Hartree–Fock": 2.258, "MP2": -3.688, "CCSD(T)": -2.129, "ZBL": 20.09, "Kr–C": 20.14, "Molière": 27.38}, {"distance_Å": 1.4, "r²SCAN": -4.69, "LDA": -6.905, "PBE0": -4.489, "ωB97M-V": -4.502, "Hartree–Fock": 0.333, "MP2": -6.468, "CCSD(T)": -4.605, "ZBL": 14.46, "Kr–C": 14.29, "Molière": 19.21}], "closest_approach": {"about": "The turning point of a head-on collision with that energy in the centre-of-mass frame, by interpolating each method's energies.", "values": [{"energy_eV": 1, "distance_Å": {"r²SCAN": 1.224, "LDA": 1.186, "PBE0": 1.224, "ωB97M-V": 1.223, "Hartree–Fock": 1.35, "MP2": 1.203, "CCSD(T)": 1.226, "ZBL": 2.377, "Kr–C": 2.236, "Molière": 2.28}, "formulas'_errors_in_%_of_r²SCAN's_distance": {"ZBL": 94.2, "Kr–C": 82.7, "Molière": 86.4}, "of_the_methods_but_Hartree–Fock": {"spread_in_%_of_r²SCAN's_distance": 3.3, "against_ZBL": "all stop the atoms closer together"}}, {"energy_eV": 3, "distance_Å": {"r²SCAN": 1.189, "LDA": 1.158, "PBE0": 1.189, "ωB97M-V": 1.188, "Hartree–Fock": 1.277, "MP2": 1.173, "CCSD(T)": 1.191, "ZBL": 1.938, "Kr–C": 1.881, "Molière": 1.945}, "formulas'_errors_in_%_of_r²SCAN's_distance": {"ZBL": 62.9, "Kr–C": 58.1, "Molière": 63.6}, "of_the_methods_but_Hartree–Fock": {"spread_in_%_of_r²SCAN's_distance": 2.8, "against_ZBL": "all stop the atoms closer together"}}, {"energy_eV": 10, "distance_Å": {"r²SCAN": 1.104, "LDA": 1.084, "PBE0": 1.104, "ωB97M-V": 1.103, "Hartree–Fock": 1.144, "MP2": 1.095, "CCSD(T)": 1.106, "ZBL": 1.517, "Kr–C": 1.507, "Molière": 1.588}, "formulas'_errors_in_%_of_r²SCAN's_distance": {"ZBL": 37.4, "Kr–C": 36.4, "Molière": 43.8}, "of_the_methods_but_Hartree–Fock": {"spread_in_%_of_r²SCAN's_distance": 2.0, "against_ZBL": "all stop the atoms closer together"}}, {"energy_eV": 30, "distance_Å": {"r²SCAN": 0.973, "LDA": 0.963, "PBE0": 0.973, "ωB97M-V": 0.973, "Hartree–Fock": 0.988, "MP2": 0.969, "CCSD(T)": 0.974, "ZBL": 1.183, "Kr–C": 1.187, "Molière": 1.274}, "formulas'_errors_in_%_of_r²SCAN's_distance": {"ZBL": 21.6, "Kr–C": 21.9, "Molière": 30.9}, "of_the_methods_but_Hartree–Fock": {"spread_in_%_of_r²SCAN's_distance": 1.1, "against_ZBL": "all stop the atoms closer together"}}, {"energy_eV": 100, "distance_Å": {"r²SCAN": 0.791, "LDA": 0.787, "PBE0": 0.791, "ωB97M-V": 0.791, "Hartree–Fock": 0.796, "MP2": 0.79, "CCSD(T)": 0.792, "ZBL": 0.867, "Kr–C": 0.873, "Molière": 0.95}, "formulas'_errors_in_%_of_r²SCAN's_distance": {"ZBL": 9.5, "Kr–C": 10.2, "Molière": 20.0}, "of_the_methods_but_Hartree–Fock": {"spread_in_%_of_r²SCAN's_distance": 0.6, "against_ZBL": "all stop the atoms closer together"}}, {"energy_eV": 300, "distance_Å": {"r²SCAN": 0.61, "LDA": 0.607, "PBE0": 0.609, "ωB97M-V": 0.61, "Hartree–Fock": 0.612, "MP2": 0.609, "CCSD(T)": 0.61, "ZBL": 0.623, "Kr–C": 0.629, "Molière": 0.679}, "formulas'_errors_in_%_of_r²SCAN's_distance": {"ZBL": 2.3, "Kr–C": 3.2, "Molière": 11.4}, "of_the_methods_but_Hartree–Fock": {"spread_in_%_of_r²SCAN's_distance": 0.4, "against_ZBL": "all stop the atoms closer together"}}, {"energy_eV": 1000, "distance_Å": {"r²SCAN": 0.4053, "LDA": 0.4045, "PBE0": 0.4053, "ωB97M-V": 0.4053, "Hartree–Fock": 0.4058, "MP2": 0.4051, "CCSD(T)": 0.4053, "ZBL": 0.4093, "Kr–C": 0.4128, "Molière": 0.4278}, "formulas'_errors_in_%_of_r²SCAN's_distance": {"ZBL": 1.0, "Kr–C": 1.9, "Molière": 5.6}, "of_the_methods_but_Hartree–Fock": {"spread_in_%_of_r²SCAN's_distance": 0.2, "against_ZBL": "all stop the atoms closer together"}}, {"energy_eV": 3000, "distance_Å": {"r²SCAN": 0.2617, "LDA": 0.2614, "PBE0": 0.2616, "ωB97M-V": 0.2617, "Hartree–Fock": 0.2619, "MP2": 0.2617, "CCSD(T)": 0.2617, "ZBL": 0.2604, "Kr–C": 0.2604, "Molière": 0.2588}, "formulas'_errors_in_%_of_r²SCAN's_distance": {"ZBL": -0.5, "Kr–C": -0.5, "Molière": -1.1}, "of_the_methods_but_Hartree–Fock": {"spread_in_%_of_r²SCAN's_distance": 0.1, "against_ZBL": "all stop the atoms farther apart"}}]}, "momentum_transfer_cross_section": {"about": "The classical scattering integral of 1 − cos θ over the impact area, at that energy in the centre-of-mass frame, by our own quadrature. A calculated curve counts only where it's positive, so the pair's attraction is left out. The nuclear stopping is the energy that the moving atom loses to one at rest, integrated over the impact area, and so is that area times half its loss in a head-on collision. It's for the elements' mean masses, and leaves out electronic stopping.", "values": [{"energy_eV": 100, "area_Å²": {"r²SCAN": 2.28, "LDA": 2.25, "PBE0": 2.28, "ωB97M-V": 2.28, "Hartree–Fock": 2.3, "MP2": 2.27, "CCSD(T)": 2.28, "ZBL": 2.88, "Kr–C": 2.92, "Molière": 3.44}, "formulas'_errors_in_%_of_r²SCAN's_area": {"ZBL": 26.4, "Kr–C": 28.1, "Molière": 50.8}, "nuclear_stopping": {"C on Rh": {"energy_in_the_laboratory_eV": 112, "eV_Å²": {"r²SCAN": 47.7, "ZBL": 60.2}}, "Rh on C": {"energy_in_the_laboratory_eV": 957, "eV_Å²": {"r²SCAN": 408.0, "ZBL": 516.0}}}}, {"energy_eV": 300, "area_Å²": {"r²SCAN": 1.43, "LDA": 1.42, "PBE0": 1.43, "ωB97M-V": 1.43, "Hartree–Fock": 1.44, "MP2": 1.43, "CCSD(T)": 1.43, "ZBL": 1.55, "Kr–C": 1.58, "Molière": 1.87}, "formulas'_errors_in_%_of_r²SCAN's_area": {"ZBL": 8.5, "Kr–C": 10.4, "Molière": 30.6}, "nuclear_stopping": {"C on Rh": {"energy_in_the_laboratory_eV": 335, "eV_Å²": {"r²SCAN": 89.6, "ZBL": 97.2}}, "Rh on C": {"energy_in_the_laboratory_eV": 2870, "eV_Å²": {"r²SCAN": 768.0, "ZBL": 833.0}}}}, {"energy_eV": 1000, "area_Å²": {"r²SCAN": 0.695, "LDA": 0.692, "PBE0": 0.695, "ωB97M-V": 0.696, "Hartree–Fock": 0.697, "MP2": 0.695, "CCSD(T)": 0.695, "ZBL": 0.705, "Kr–C": 0.719, "Molière": 0.807}, "formulas'_errors_in_%_of_r²SCAN's_area": {"ZBL": 1.5, "Kr–C": 3.4, "Molière": 16.1}, "nuclear_stopping": {"C on Rh": {"energy_in_the_laboratory_eV": 1117, "eV_Å²": {"r²SCAN": 145.0, "ZBL": 147.0}}, "Rh on C": {"energy_in_the_laboratory_eV": 9568, "eV_Å²": {"r²SCAN": 1250.0, "ZBL": 1260.0}}}}, {"energy_eV": 3000, "area_Å²": {"r²SCAN": 0.306, "LDA": 0.305, "PBE0": 0.306, "ωB97M-V": 0.306, "Hartree–Fock": 0.307, "MP2": 0.306, "CCSD(T)": 0.306, "ZBL": 0.305, "Kr–C": 0.309, "Molière": 0.318}, "formulas'_errors_in_%_of_r²SCAN's_area": {"ZBL": -0.2, "Kr–C": 0.8, "Molière": 4.0}, "nuclear_stopping": {"C on Rh": {"energy_in_the_laboratory_eV": 3350, "eV_Å²": {"r²SCAN": 192.0, "ZBL": 192.0}}, "Rh on C": {"energy_in_the_laboratory_eV": 28703, "eV_Å²": {"r²SCAN": 1640.0, "ZBL": 1640.0}}}}]}, "electronic_states": {"about": "In r²SCAN. The screening is the energy as a share of the bare nuclei's repulsion. The spin is the excess of electrons with one spin over those with the other, or 2S. Where S² is well over S(S + 1), the determinant mixes several spin states, and its spin needn't be the true ground state's. Other methods' spins are given where their lowest configuration's differs. A dipole is positive if the second atom's end is. The next configuration's energy is over the lowest's, and is given only where one that was run lies within 1 eV. It has to differ in its numbers of σ, π, δ or φ electrons, or of doubly filled orbitals.", "values": [{"distance_Å": 0.15, "screening": 0.343, "electrons": "21 σ, 22 π, 8 δ", "spin": 3, "S²": 3.75, "highest_filled_level_eV": -5.1, "dipole_D": 0.57, "next_configuration_eV": 0.43, "starts_tried": 10}, {"distance_Å": 0.2, "screening": 0.27, "electrons": "22 σ, 21 π, 8 δ", "spin": 1, "S²": 0.76, "highest_filled_level_eV": -3.45, "dipole_D": 0.46, "spin_in_other_methods": {"Hartree–Fock": 3}, "next_configuration_eV": 0.47, "starts_tried": 12}, {"distance_Å": 0.25, "screening": 0.213, "electrons": "23 σ, 20 π, 8 δ", "spin": 1, "S²": 0.75, "highest_filled_level_eV": -3.02, "dipole_D": -1.34, "next_configuration_eV": 0.19, "starts_tried": 7}, {"distance_Å": 0.3, "screening": 0.168, "electrons": "22 σ, 21 π, 8 δ", "spin": 1, "S²": 0.76, "highest_filled_level_eV": -2.99, "dipole_D": 1.55, "next_configuration_eV": 0.03, "starts_tried": 6}, {"distance_Å": 0.35, "screening": 0.133, "electrons": "22 σ, 21 π, 8 δ", "spin": 1, "S²": 0.76, "highest_filled_level_eV": -3.17, "dipole_D": 0.78, "next_configuration_eV": 0.39, "starts_tried": 9}, {"distance_Å": 0.4, "screening": 0.107, "electrons": "22 σ, 21 π, 8 δ", "spin": 1, "S²": 0.77, "highest_filled_level_eV": -3.34, "dipole_D": -0.05, "next_configuration_eV": 0.78, "starts_tried": 10}, {"distance_Å": 0.45, "screening": 0.0869, "electrons": "22 σ, 21 π, 8 δ", "spin": 1, "S²": 0.77, "highest_filled_level_eV": -3.44, "dipole_D": -0.73, "starts_tried": 11}, {"distance_Å": 0.5, "screening": 0.0717, "electrons": "22 σ, 21 π, 8 δ", "spin": 1, "S²": 0.77, "highest_filled_level_eV": -3.46, "dipole_D": -1.18, "starts_tried": 11}, {"distance_Å": 0.6, "screening": 0.0489, "electrons": "23 σ, 20 π, 8 δ", "spin": 1, "S²": 0.76, "highest_filled_level_eV": -2.86, "dipole_D": -4.79, "next_configuration_eV": 0.85, "starts_tried": 8}, {"distance_Å": 0.7, "screening": 0.0317, "electrons": "23 σ, 20 π, 8 δ", "spin": 1, "S²": 0.75, "highest_filled_level_eV": -3.59, "dipole_D": -2.43, "starts_tried": 7}, {"distance_Å": 0.8, "screening": 0.0195, "electrons": "23 σ, 20 π, 8 δ", "spin": 1, "S²": 0.75, "highest_filled_level_eV": -3.6, "dipole_D": -2.03, "starts_tried": 6}, {"distance_Å": 0.9, "screening": 0.0115, "electrons": "23 σ, 20 π, 8 δ", "spin": 1, "S²": 0.75, "highest_filled_level_eV": -3.74, "dipole_D": -1.64, "starts_tried": 6}, {"distance_Å": 1.0, "screening": 0.00634, "electrons": "23 σ, 20 π, 8 δ", "spin": 1, "S²": 0.75, "highest_filled_level_eV": -3.92, "dipole_D": -1.21, "starts_tried": 6}, {"distance_Å": 1.1, "screening": 0.00296, "electrons": "23 σ, 20 π, 8 δ", "spin": 1, "S²": 0.75, "highest_filled_level_eV": -4.13, "dipole_D": -0.74, "starts_tried": 6}, {"distance_Å": 1.2, "screening": 0.00072, "electrons": "23 σ, 20 π, 8 δ", "spin": 1, "S²": 0.75, "highest_filled_level_eV": -4.33, "dipole_D": -0.25, "starts_tried": 21}, {"distance_Å": 1.3, "screening": -0.000752, "electrons": "23 σ, 20 π, 8 δ", "spin": 1, "S²": 0.75, "highest_filled_level_eV": -4.52, "dipole_D": 0.24, "starts_tried": 24}, {"distance_Å": 1.4, "screening": -0.00169, "electrons": "23 σ, 20 π, 8 δ", "spin": 1, "S²": 0.75, "highest_filled_level_eV": -4.67, "dipole_D": 0.71, "starts_tried": 31}]}, "convergence_with_the_basis": [{"distance_Å": 0.25, "r²SCAN_eV": {"double_zeta": 3328.7, "triple_zeta": 3320.3, "quadruple_zeta": 3319.3}, "triple_over_quadruple_in_%": 0.0}, {"distance_Å": 0.6, "r²SCAN_eV": {"double_zeta": 320.8, "triple_zeta": 316.9, "quadruple_zeta": 316.3}, "triple_over_quadruple_in_%": 0.2}, {"distance_Å": 1.0, "r²SCAN_eV": {"double_zeta": 25.92, "triple_zeta": 24.65, "quadruple_zeta": 24.51}, "triple_over_quadruple_in_%": 0.6}, {"distance_Å": 1.2, "r²SCAN_eV": {"double_zeta": 2.982, "triple_zeta": 2.334, "quadruple_zeta": 2.282}, "triple_over_quadruple_in_%": 2.3}], "against_VASP": {"about": "How close VASP's PAW files can come. These are other runs than those above: r²SCAN without spin and with Fermi smearing of 0.3 eV, for the pair and its atoms, so that both codes treat spin and occupations alike. The values are free energies. VASP had its PBE-made files, a cubic box of 11 Å and the stated cutoff. Its error is against PySCF with all electrons, and includes those of its frozen cores, its overlapping spheres, its cutoff and its box, and that of PySCF's basis. The box's reached 3.5% in tests with Cs, at 3 eV. VASP's error is given as a percentage only where the all-electron repulsion is over 3 eV. A null is a run that didn't converge or finish, as VASP's may not where its spheres overlap far.", "values": [{"distance_Å": 0.7, "all_electrons_eV": 174.6, "VASP_eV": {"C and Rh at 400 eV": 122.2, "C and Rh_pv at 400 eV": 186.3, "C_h_GW and Rh_sv_GW at 900 eV": 149.6}, "error_in_%": {"C and Rh at 400 eV": -30.0, "C and Rh_pv at 400 eV": 6.7, "C_h_GW and Rh_sv_GW at 900 eV": -14.3}}, {"distance_Å": 0.8, "all_electrons_eV": 93.48, "VASP_eV": {"C and Rh at 400 eV": 74.89, "C and Rh_pv at 400 eV": 107.7, "C_h_GW and Rh_sv_GW at 900 eV": 83.83}, "error_in_%": {"C and Rh at 400 eV": -19.9, "C and Rh_pv at 400 eV": 15.2, "C_h_GW and Rh_sv_GW at 900 eV": -10.3}}, {"distance_Å": 0.9, "all_electrons_eV": 48.46, "VASP_eV": {"C and Rh at 400 eV": 44.26, "C and Rh_pv at 400 eV": 59.42, "C_h_GW and Rh_sv_GW at 900 eV": 45.69}, "error_in_%": {"C and Rh at 400 eV": -8.7, "C and Rh_pv at 400 eV": 22.6, "C_h_GW and Rh_sv_GW at 900 eV": -5.7}}, {"distance_Å": 1.0, "all_electrons_eV": 23.35, "VASP_eV": {"C and Rh at 400 eV": 24.15, "C and Rh_pv at 400 eV": 30.44, "C_h_GW and Rh_sv_GW at 900 eV": 22.91}, "error_in_%": {"C and Rh at 400 eV": 3.4, "C and Rh_pv at 400 eV": 30.4, "C_h_GW and Rh_sv_GW at 900 eV": -1.9}}, {"distance_Å": 1.1, "all_electrons_eV": 9.134, "VASP_eV": {"C and Rh at 400 eV": 11.09, "C and Rh_pv at 400 eV": 13.32, "C_h_GW and Rh_sv_GW at 900 eV": 9.194}, "error_in_%": {"C and Rh at 400 eV": 21.4, "C and Rh_pv at 400 eV": 45.8, "C_h_GW and Rh_sv_GW at 900 eV": 0.7}}, {"distance_Å": 1.2, "all_electrons_eV": 1.003, "VASP_eV": {"C and Rh at 400 eV": 2.691, "C and Rh_pv at 400 eV": 3.281, "C_h_GW and Rh_sv_GW at 900 eV": 1.086}}, {"distance_Å": 1.3, "all_electrons_eV": -3.598, "VASP_eV": {"C and Rh at 400 eV": -2.543, "C and Rh_pv at 400 eV": -2.451, "C_h_GW and Rh_sv_GW at 900 eV": -3.552}}, {"distance_Å": 1.4, "all_electrons_eV": -6.063, "VASP_eV": {"C and Rh at 400 eV": -5.532, "C and Rh_pv at 400 eV": -5.522, "C_h_GW and Rh_sv_GW at 900 eV": -6.039}}, {"distance_Å": 1.5, "all_electrons_eV": -7.202, "VASP_eV": {"C and Rh at 400 eV": -6.973, "C and Rh_pv at 400 eV": -6.958, "C_h_GW and Rh_sv_GW at 900 eV": -7.187}}, {"distance_Å": 1.6, "all_electrons_eV": -7.52, "VASP_eV": {"C and Rh at 400 eV": -7.433, "C and Rh_pv at 400 eV": -7.412, "C_h_GW and Rh_sv_GW at 900 eV": -7.507}}, {"distance_Å": 1.8, "all_electrons_eV": -6.879, "VASP_eV": {"C and Rh at 400 eV": -6.88, "C and Rh_pv at 400 eV": -6.857, "C_h_GW and Rh_sv_GW at 900 eV": -6.868}}, {"distance_Å": 2.0, "all_electrons_eV": -5.617, "VASP_eV": {"C and Rh at 400 eV": -5.641, "C and Rh_pv at 400 eV": -5.612, "C_h_GW and Rh_sv_GW at 900 eV": -5.608}}]}, "notes_on_the_results": {"doubts": ["At 1.3, 1.4 Å MP2 is over 1.5 eV and over 10% from CCSD(T), so its second order isn't enough there."]}, "run_times": ["a free atom's levels in PySCF, in r²SCAN and then Hartree–Fock, to choose its frozen core, 2 runs (1 atoms): 2 to 23 s each on 16 vCPUs (AMD EPYC).", "all-electron runs of a free atom in PySCF: a search of its configurations in r²SCAN, and then LDA, PBE0, ωB97M-V, Hartree–Fock, MP2 and CCSD(T), 2 runs (1 atoms): 6 to 180 s each on 16 vCPUs (AMD EPYC).", "all-electron runs of the pair at each distance in PySCF: a search of its configurations in r²SCAN, and then LDA, PBE0, ωB97M-V, Hartree–Fock, MP2 and CCSD(T) (2 atoms): 1,645 s on 32 vCPUs (AMD EPYC).", "a search of the pair's configurations, in all-electron Hartree–Fock in PySCF (2 atoms): 200 s on 16 vCPUs (Intel Xeon).", "all-electron runs of a free atom in PySCF, from each high-spin filling of its s and d orbitals: r²SCAN, LDA, PBE0, ωB97M-V, Hartree–Fock, MP2 and CCSD(T) (1 atoms): 327 s on 16 vCPUs (Intel Xeon).", "all-electron r²SCAN single points without spin in PySCF, of the pair and its atoms (2 atoms): 88 s on 16 vCPUs (AMD EPYC)."]}